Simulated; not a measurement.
{"formula": "RbIrSbO6", "space_group": "P312", "property": "magnetic ground state among collinear orders", "method": {"name": "r²SCAN", "program": "dft", "known_error": "On insulators without a U in our tests, it told rightly whether a magnet has a net moment or is an antiferromagnet in 124 of 135, missed measured ordered moments by 0.4 μB on average, and gave an order to 9 of 22 that really have none. Its competing phases and elements may have used any of our builds. Put on one zero, their energies agreed within 0.13 meV per atom in nine of ten, but about one magnetic run in fifty ended in another state."}, "notes": ["The moments are spins alone, and a site's is that within a sphere whose radius is about 0.4 of its atom's shortest bond. That holds only a third to three quarters of a 4d or 5d ion's spin.", "The values with spin–orbit coupling rest on a further run, with no atom moved and the spins started along c. All the others leave it out.", "The magnetic orders were compared without spin–orbit coupling, which is strong on Ir, and can change which is lowest."], "caution": "Some of these results are doubtful; see the notes after them.", "values": {"magnetic_order": "antiferromagnetic", "net_moment_μB_per_formula_unit": 0.0, "site_moments_μB": {"Ir": [1.07, -1.07], "O": [0.18, -0.18]}, "with_spin_orbit": {"sizes_of_spin_moments_μB": {"Ir": 0.99, "O": 0.17}}, "without_it_on_the_same_k_points": {"sizes_of_spin_moments_μB": {"Ir": 1.07, "O": 0.18}}, "list_of_orders": [{"order": "the ground state's order (spins opposed in 2/3 of the Ir–Ir pairs at 5.25 Å and none at 6.36 Å)", "energy_meV_per_magnetic_atom": -51}, {"order": "spins opposed in 2/3 of the Ir–Ir pairs at 5.25 Å and all at 6.36 Å", "energy_meV_per_magnetic_atom": -51}, {"order": "spins opposed in none of the Ir–Ir pairs at 5.25 Å and all at 6.36 Å", "energy_meV_per_magnetic_atom": -0.7}, {"order": "parallel spins", "energy_meV_per_magnetic_atom": 0}]}, "structure": {"cell": {"a": 5.254, "c": 6.354}, "sites": [["Rb", "1a", 0, 0, 0], ["Ir", "1d", "1/3", "2/3", 0.5], ["Sb", "1f", "2/3", "1/3", 0.5], ["O", "6l", 0.0101, 0.385, 0.3292]], "relaxed_in": "r²SCAN", "starting_structure": "a calculated one from the Alexandria database"}, "ground_state": {"method": "r²SCAN", "program": "dft", "energy_above_hull_meV_per_atom": 59}, "notes_on_the_results": {"notes": ["By their coarse meshes of k-points, the list's energies can be several meV off.", "The magnetic order is undecided, since the states that were compared may fill their orbitals differently. The values are for the one that ends lowest. Spins are opposed in 2/3 of the Ir–Ir pairs at 5.25 Å and in none at 6.35 Å. The spins form alternating (100) layers, 4.6 Å apart.", "This is the lowest state found from five collinear starts. The list's distances and energies, per Ir, are from rougher runs with fewer k-points, on the structure relaxed from parallel spins. With the two compared states relaxed and with the full k-points, this state lies 52 meV per Ir below parallel spins. The list leaves out the state without moments, which lies at +427. In the list, the state at 0 is a metal.", "This order drops a symmetry axis through the Ir ions, whose partly filled d level can then take a filling of its orbitals that parallel spins may have missed. So its difference from parallel spins may not be a coupling of the spins, and the order is in doubt.", "Without a U, the gap in r²SCAN of a compound with moments on an open d shell can be several times too narrow."]}}